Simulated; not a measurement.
{"formula": "HfZr2N", "space_group": "Cmc2_1", "property": "optical response and colour of a metal", "method": {"name": "r²SCAN", "program": "dft", "known_error": "In our tests on 21 metals, its reflectance near 633 nm missed the measured one by 4 percentage points in the median, but by 19 to 28 in copper, TiN and AuAl₂, and in an earlier test by 38 in VN."}, "notes": ["The spectrum is that of independent particles, without local fields or spin–orbit coupling. The free electrons' damping isn't calculated, but taken as 0.1 eV. The transitions between bands are smeared by 0.1 eV, and their lifetimes, which would smooth peaks and dips, are left out.", "A reflectance is a flat surface's at normal incidence, and the colour is that of its mirror reflection in daylight. They and ε are means over polarisations. The film is free-standing and has that mean ε, and the sunlight is AM1.5G. The sphere is far smaller than the wavelength, and a value for a range is a mean over photon energy.", "The lowest plasmon is taken as the first energy at which ε₁ rises through zero with an ε₂ under 2, or under 5 if that zero is sharp. The strongest peak of energy loss can lie far higher. Over 8 eV ε₁ often grazes zero, so the plasmon can be many eV wide, and another zero could have counted. Its energy hasn't been tested against measurement."], "structure": {"cell": {"a": 3.236, "b": 17.011, "c": 5.204}, "sites": [["Hf", "4a", 0, 0.1144, 0], ["Zr", "4a", 0, 0.2226, 0.4789], ["Zr", "4a", 0, 0.4418, -0.0003], ["N", "4a", 0, 0.3344, 0.7323]], "relaxed_in": "r²SCAN", "starting_structure": "a calculated one from the Alexandria database"}, "values": {"unscreened_plasma_energy_of_free_electrons_eV": 2.54, "least_unscreened_plasma_energy_over_polarisations_eV": 1.61, "polarisation_of_plasmon_and_onset": "along a", "lowest_plasmon_eV": 15.33, "interband_onset_eV": null, "reflectance_percent": {"450 nm": 50, "550 nm": 55, "633 nm": 53, "650 nm": 53}, "permittivity_at_633_nm": {"ε1": 3.9, "ε2": 23}, "interband_ε2": {"0.5 eV": 57, "0.75 eV": 29, "1 eV": 32, "1.25 eV": 24, "1.5 eV": 21, "2 eV": 23, "3 eV": 11, "5 eV": 7.4}, "colour_CIELAB": {"L*": 79, "a*": -2, "b*": 4, "C*": 5}, "sunlight_absorbed_by_an_opaque_piece_percent": 46, "daylight_through_a_10_nm_film_percent": 22, "width_of_hyperbolic_range_eV": 0.0, "absorption_of_a_small_sphere_in_water_um2_per_um3": {"400 to 700 nm": 16, "700 to 1350 nm": 5.0}, "mean_interband_ε2_from_800_to_2500_nm": 30}, "ground_state": {"method": "r²SCAN", "program": "dft", "energy_above_hull_meV_per_atom": 16, "magnetic_order": "none"}, "notes_on_the_results": {"notes": ["The free electrons' plasma energy is 2.54 eV (3.2 along a, 1.6 along b and 2.5 along c). The plasmon is given for light polarised along a, where the crystal conducts best. That polarisation's ε₁ first rises through zero at 0.74 eV, but with an ε₂ of 26 that is too damped to count as a plasmon. The lowest zero that is sharp, or has little loss, is the plasmon at 15.33 eV.", "For light polarised along a, the ε₂ of the transitions between bands is already over 1 at 0.3 eV, the lowest energy that is looked at, so no onset is given. A clear window, in which it stays under 1 just above the plasmon, is looked for only where the plasmon lies under 5 eV.", "At 633 nm, depending on the polarisation, it reflects 52% along a, 57% along b and 50% along c, a contrast of 7 points.", "The absorption of a small sphere of it in water has no strong, clear peak between 0.5 and 5 eV, but rises to 50 μm² per μm³ by 5 eV. The sphere's plasmon needs ε₁ near −3.5 and a small ε₂.", "From 2.78 eV to 3.48 eV, ε₁ is negative for one polarisation and positive for another, and that is the widest of several such stretches. But to count as hyperbolic it has to be larger in size than ε₂ in both, and no such range is 0.05 eV wide. Within that stretch it comes nearest at 3.33 eV, where ε is −1.2 + 8.9i along a, 0.13 + 8.2i along b and 1.1 + 8.7i along c."]}, "run_times": {"this_property": ["r²SCAN single point with independent-particle optics (8 atoms, 450 k-points, 73 empty bands): 49 min on 4 vCPUs (AMD EPYC)."]}}